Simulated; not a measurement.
{"material": "amorphous Sn₆₅Zn₂₃Si₁₂ oxide", "family": "amorphous oxide semiconductors", "design": {"base": "Sn", "second": "Zn", "second_percent": 23, "third": "Si", "third_percent": 12, "fourth": null, "fourth_percent": 0}, "nominal_atomic_percent": {"O": 63.9, "Si": 4.33, "Sn": 23.47, "Zn": 8.3}, "method": "One cell of this glass, which learned potentials quenched from the melt and DFT then relaxed. One cell's values scatter about the glass's. Springs kept the hot anions from pairing. So fast a quench leaves more disorder than a real glass has, and the composition may really crystallise or unmix. VASP then calculated the cells in r²SCAN+rVV10 at one k-point, without spin. A cell counts as relaxed if no force is over 0.15 eV/Å. A learned potential proposes how the ions follow a strain or a field, and directions in which it slides are pinned. That can leave one cell's modulus a fifth too high. The moduli are Voigt's averages, an upper bound. Neighbours are counted within 1.32 times the cation's usual distance to its three nearest anions, and their means are over the cations. The mean bond length averages each kind of bond's median. The formation energy is from the elements' crystals and molecules, whose runs had their own cutoff and k-meshes, with no correction. The electrons' responses are plain r²SCAN's. ε∞ is from our DFT code, by perturbation theory on a 3×3×3 mesh, with the cells as VASP had relaxed them. The ions' part of κ is VASP's, with Born charges from a finite field at one k-point. The spectrum is VASP's, of independent electrons on a 3×3×3 mesh, with the empty bands raised by HSE06's shift. Tauc's line is fitted where α is 30,000 to 200,000 per cm, and no gap is given where it ends well below the cells' lowest transitions. The index is at 633 nm, from our DFT code's ε∞, with that spectrum's dispersion.", "check_against_measurements": {"summary": "Against measurements on dense films and bulk glasses of oxides and oxynitrides, this method's mean error, and its root-mean-square error in a change, were: density 1% low and 5% (45 cases); Young's modulus 18% low and 21% (29 cases); index 1% high and 3% (34 cases); dielectric constant κ 3% low and 37% (76 cases); Tauc gap 13% low and 23% (31 cases, and 1 with no value). Over amorphous materials of all sorts, they were 1% high and 2% for 50 bond lengths, and 1% high and 13% for 53 coordination numbers. No formation energy or thermal conductivity was compared. Those cases had ε∞ from VASP's finite field at one k-point, so the index and κ with our DFT code's ε∞ haven't been compared with measurements.", "properties": {"density": {"bar": "met", "least_change_taken_as_resolved": "12%"}, "Young's modulus": {"bar": "missed, with an error in a change of 21% (23% among films), against a bar of 11% and 64% for predicting no change", "least_change_taken_as_resolved": "26%"}, "refractive index": {"bar": "missed, with an error in a change of 4.1% among films, against a bar of 3.5% and 19% for predicting no change", "least_change_taken_as_resolved": "7%"}, "dielectric constant κ": {"bar": "missed, with an error in a change of 37% (45% among films), against a bar of 15% and 90% for predicting no change", "least_change_taken_as_resolved": "57%"}, "mean bond length": {"bar": "missed, with an error in a change of 2.7% among films, against a bar of 2% and 22% for predicting no change", "least_change_taken_as_resolved": "4%"}, "mean coordination number": {"bar": "missed, with an error in a change of 13% (15% among films), against a bar of 10% and 69% for predicting no change", "least_change_taken_as_resolved": "17%"}}}, "atoms_in_the_cell": {"O": 64, "Si": 4, "Sn": 24, "Zn": 8}, "density_g_per_cm3": 6.179, "youngs_modulus_gpa": 137.934, "mean_coordination": 5.528, "mean_bond_length_angstrom": 2.021, "formation_energy_ev_per_atom": -1.879, "static_dielectric_constant": 13.898, "refractive_index": 2.078, "bulk_modulus_gpa": 115.785, "shear_modulus_gpa": 52.992, "electronic_dielectric_constant": 4.133, "hse06_gap_between_levels_at_gamma_ev": 2.45, "failures": [], "structure_from_the_learned_potential": {"cubic_cell_side_angstrom": 10.693, "positions_angstrom": {"O": [[1.457, 6.463, 8.452], [8.104, 5.943, 0.759], [10.215, 3.442, 8.886], [8.148, 7.309, 4.245], [9.876, 10.631, 1.47], [8.169, 10.181, 4.307], [10.372, 7.754, 0.545], [2.976, 7.804, 3.876], [6.325, 4.982, 6.741], [1.76, 5.342, 2.989], [2.14, 2.643, 10.577], [7.711, 3.999, 9.058], [7.343, 2.411, 6.193], [3.29, 7.197, 6.605], [9.258, 0.874, 6.906], [5.408, 5.478, 10.6], [5.069, 9.147, 8.038], [3.79, 4.262, 1.623], [3.28, 7.691, 9.346], [8.917, 2.229, 3.659], [1.362, 2.236, 2.31], [0.218, 8.172, 3.462], [2.874, 1.871, 4.476], [1.835, 9.501, 8.517], [4.488, 2.731, 6.795], [0.068, 0.859, 9.527], [4.208, 1.324, 1.78], [5.703, 2.091, 4.035], [7.714, 9.362, 7.323], [3.454, 1.076, 8.623], [2.604, 9.865, 0.318], [4.91, 8.336, 0.452], [1.232, 1.328, 7.091], [7.356, 1.121, 1.265], [5.765, 10.295, 5.252], [2.607, 10.222, 2.848], [9.725, 5.41, 3.092], [9.076, 6.755, 6.668], [3.869, 4.52, 5.015], [0.313, 9.154, 5.978], [0.564, 0.539, 4.18], [5.809, 6.073, 2.284], [9.47, 4.062, 6.444], [9.701, 6.041, 9.013], [10.177, 8.812, 8.747], [5.366, 0.059, 10.182], [5.279, 2.825, 9.36], [6.242, 3.526, 1.429], [5.78, 7.601, 5.156], [3.224, 10.076, 5.436], [5.994, 0.847, 7.648], [2.122, 7.391, 1.094], [7.393, 4.491, 4.284], [3.992, 5.303, 8.308], [0.48, 5.157, 0.618], [9.358, 3.097, 0.89], [6.804, 6.783, 8.93], [7.768, 8.811, 10.051], [0.82, 6.044, 5.601], [7.462, 8.293, 1.907], [7.99, 1.195, 9.283], [0.718, 3.225, 4.673], [1.693, 3.947, 7.518], [5.102, 9.536, 2.937]], "Si": [[5.249, 4.833, 1.405], [1.34, 1.943, 3.927], [4.786, 1.838, 8.104], [3.092, 6.6, 8.155]], "Sn": [[5.776, 3.611, 5.38], [2.64, 6.023, 4.727], [0.114, 5.302, 7.387], [6.539, 7.241, 0.355], [1.187, 8.069, 9.898], [9.216, 1.285, 0.191], [4.323, 0.573, 3.787], [4.559, 8.783, 6.133], [6.802, 8.749, 3.758], [9.504, 3.933, 4.429], [8.63, 2.672, 7.774], [1.331, 2.356, 8.782], [8.574, 7.661, 8.381], [7.487, 0.369, 5.992], [5.906, 4.923, 8.716], [0.448, 6.658, 2.117], [6.813, 10.197, 8.923], [0.206, 10.385, 7.611], [9.266, 4.677, 10.415], [3.535, 8.639, 1.853], [1.566, 9.413, 4.422], [5.641, 1.793, 0.496], [1.885, 3.975, 1.403], [3.68, 9.781, 9.338]], "Zn": [[7.81, 5.938, 2.785], [2.654, 3.13, 6.057], [7.302, 6.291, 5.7], [9.941, 7.625, 5.129], [2.355, 0.924, 1.117], [9.519, 0.426, 3.295], [7.267, 2.49, 2.789], [9.004, 8.998, 1.028]]}}, "structure_relaxed_by_dft": {"cubic_cell_side_angstrom": 10.66, "positions_angstrom": {"O": [[1.441, 6.469, 8.426], [8.075, 5.94, 0.767], [10.18, 3.416, 8.88], [8.124, 7.274, 4.221], [9.889, 10.603, 1.457], [8.158, 10.132, 4.29], [10.341, 7.728, 0.539], [2.964, 7.767, 3.862], [6.304, 4.957, 6.725], [1.752, 5.308, 2.984], [2.143, 2.636, 10.549], [7.68, 3.987, 9.047], [7.315, 2.409, 6.173], [3.289, 7.159, 6.579], [9.242, 0.878, 6.888], [5.397, 5.487, 10.576], [5.071, 9.111, 8.02], [3.774, 4.244, 1.604], [3.285, 7.667, 9.319], [8.895, 2.201, 3.686], [1.319, 2.22, 2.301], [0.214, 8.157, 3.428], [2.87, 1.863, 4.443], [1.859, 9.469, 8.444], [4.46, 2.724, 6.769], [0.094, 0.853, 9.501], [4.174, 1.309, 1.767], [5.693, 2.072, 4.017], [7.697, 9.337, 7.283], [3.436, 1.076, 8.614], [2.548, 9.802, 0.304], [4.892, 8.336, 0.445], [1.251, 1.351, 7.046], [7.339, 1.113, 1.262], [5.756, 10.261, 5.235], [2.584, 10.182, 2.823], [9.7, 5.388, 3.081], [9.057, 6.737, 6.643], [3.864, 4.494, 4.976], [0.32, 9.107, 5.963], [0.561, 0.528, 4.189], [5.762, 6.079, 2.305], [9.436, 4.057, 6.433], [9.663, 6.032, 8.99], [10.155, 8.803, 8.722], [5.349, 0.066, 10.152], [5.266, 2.824, 9.335], [6.229, 3.529, 1.432], [5.761, 7.565, 5.151], [3.214, 10.043, 5.421], [5.977, 0.851, 7.62], [2.127, 7.332, 1.093], [7.367, 4.469, 4.259], [3.966, 5.266, 8.297], [0.477, 5.129, 0.603], [9.319, 3.089, 0.911], [6.784, 6.773, 8.893], [7.754, 8.8, 10.02], [0.811, 6.031, 5.575], [7.424, 8.302, 1.893], [7.974, 1.19, 9.252], [0.726, 3.222, 4.672], [1.679, 3.965, 7.503], [5.079, 9.495, 2.931]], "Si": [[5.228, 4.836, 1.411], [1.329, 1.932, 3.919], [4.765, 1.839, 8.082], [3.081, 6.575, 8.135]], "Sn": [[5.747, 3.599, 5.354], [2.63, 5.989, 4.719], [0.101, 5.313, 7.363], [6.522, 7.244, 0.348], [1.192, 8.067, 9.868], [9.2, 1.283, 0.188], [4.311, 0.57, 3.763], [4.549, 8.759, 6.124], [6.778, 8.714, 3.753], [9.481, 3.92, 4.423], [8.597, 2.67, 7.755], [1.338, 2.361, 8.753], [8.553, 7.653, 8.349], [7.479, 0.376, 5.959], [5.885, 4.913, 8.695], [0.443, 6.63, 2.105], [6.795, 10.172, 8.89], [0.227, 10.365, 7.575], [9.233, 4.668, 10.393], [3.517, 8.589, 1.856], [1.562, 9.377, 4.405], [5.618, 1.796, 0.505], [1.872, 3.952, 1.407], [3.678, 9.749, 9.32]], "Zn": [[7.773, 5.904, 2.778], [2.616, 3.094, 6.049], [7.286, 6.262, 5.689], [9.904, 7.605, 5.091], [2.304, 0.903, 1.102], [9.499, 0.408, 3.279], [7.264, 2.49, 2.78], [8.986, 8.977, 1.04]]}}, "run_times": ["r²SCAN response to a field in our DFT code, 4 runs (97 to 102 atoms): 27 to 32 s each on one H100."]}